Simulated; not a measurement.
{"formula": "Rb2SrU2S7", "space_group": "I4/mmm", "property": "Bader charges", "method": {"name": "r²SCAN+rVV10, with Bader's analysis of the density", "program": "our DFT code", "known_error": "In our tests on over 100 crystals, our DFT code's and VASP's mean charges of an element differed by 0.01 e in the median, and by about 0.3 e at most, in perchlorates, where our DFT code's match a calculation with all the electrons."}, "notes": ["Sites are numbered by element in the order of the structure's list, and are given only where an element's atoms differ by 0.05 e or more.", "A Bader charge is not an oxidation state: in a salt it's usually smaller, and in an alloy it also counts how the atoms share the space.", "Our own script averages the atoms' charges, and gives any maximum of the density on a bond between two like atoms of a non-metal or metalloid to those atoms.", "The values leave out spin–orbit coupling.", "The remaining notes are on the crystal's structure and ground state.", "A partly filled 5f shell has several states in r²SCAN, and a calculation can end in one that is up to 0.1 eV per atom above the lowest, with another gap and another ranking of the magnetic orders.", "The ground state's moments on uranium are the spins alone, without the orbital moments that spin–orbit coupling brings. The real moments on uranium, and their order, may be quite different, or they may vanish.", "r²SCAN puts the filled 5f levels of uranium too high and the empty ones too low, so the real gap may be much wider than r²SCAN's.", "With spin–orbit coupling a gap in r²SCAN+rVV10 is usually too narrow, so it needn't be nearer the real one than the gap without.", "r²SCAN+rVV10 can choose the wrong magnetic order, or give one to a crystal that really has none."], "caution": "The crystal's structure or ground state is in some doubt; see the notes after the results.", "values": {"mean_charges_e": {"Rb": 0.84, "Sr": 1.66, "U": 2.15, "S": -1.09}, "charges_of_unlike_sites_e": {"S1": -1.03, "S2": -1.05, "S3": -1.12}, "mean_basin_volumes_Å3": {"Rb": 29.9, "Sr": 21.6, "U": 18.0, "S": 33.3}}, "structure": {"cell": {"a": 5.185, "c": 26.44}, "sites": [["Rb", "4e", 0, 0, 0.1842], ["Sr", "2a", 0, 0, 0], ["U", "4e", 0, 0, 0.4025], ["S", "2b", 0, 0, 0.5], ["S", "4e", 0, 0, 0.3097], ["S", "8g", 0, 0.5, 0.0853]], "relaxed_in": "r²SCAN+rVV10", "starting_structure": "a calculated one from the Alexandria database"}, "ground_state": {"method": "r²SCAN+rVV10", "program": "our DFT code", "energy_above_hull_meV_per_atom": 69, "magnetic_order": "antiferromagnetic", "kind_of_order_is_decided_in_this_method": false}, "notes_on_the_results": {"notes": ["The remaining notes are on the crystal's structure and ground state.", "Its orders lie further apart than couplings of spins could put them, mostly by their fillings of the 5f orbitals, so the order is in doubt."]}, "run_times": {"this_property": ["Our DFT code, r²SCAN+rVV10 single point with Bader charges (24 atoms, 75 k-points, spin-polarised): 85 s on 16 vCPUs (Intel Xeon)."]}}